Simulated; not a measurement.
{"material": "amorphous Sb₂₇In₇Se₆₆", "family": "infrared chalcogenide glasses", "design": {"base": "Se", "second": "In", "second_percent": 7, "third": "Sb", "third_percent": 27, "fourth": null, "fourth_percent": 0}, "nominal_atomic_percent": {"In": 7.0, "Sb": 27.0, "Se": 66.0}, "method": "One cell of this glass. A learned potential (a NEP) made a melt of about 100 atoms at 1400 K. The DFT code then cooled it on r²SCAN+rVV10's own forces, from 1200 to 300 K at 14 K/ps under 0.3 GPa, at Γ, with large-core PAW datasets, a cutoff of 300 eV, a smearing of 0.15 eV, steps of 10 fs and a loose convergence of the electrons. It then relaxed the atoms and the volume at 0 K, with its usual datasets. One cell's values scatter about the glass's. The load was chosen to bring six trial glasses near their measured densities when a learned potential cooled them. So fast a quench leaves more disorder than a real glass has, and the composition may really crystallise or unmix. The DFT code calculated the cells in r²SCAN+rVV10 at Γ, without spin. A cell counts as relaxed if no force is over 0.15 eV/Å. A learned potential proposes how the ions follow a strain or a field, and directions in which it slides are pinned. That can leave one cell's modulus a fifth too high. The moduli are Voigt's averages, an upper bound. Neighbours are counted within 0.4 Å of the sum of their covalent radii but not across four-membered rings, and their means are over the atoms. The mean bond length averages each kind of bond's median. The formation energy is from the elements' crystals, in the same build and at the same cutoff but on their own k-meshes, with no correction. The electrons' responses are plain r²SCAN's. ε∞ and the Born charges are by perturbation theory, on a shifted 2×2×2 mesh. The spectrum is the DFT code's, of independent electrons on a 2×2×2 mesh, with the empty bands raised by HSE06's shift. Tauc's line is fitted where α is 100,000 to 400,000 per cm. The index is at 1550 nm, from that spectrum alone. The index leaves out the defects' absorption, below the Tauc gap or under 0.25 eV in r²SCAN. From that cut up to the foot of the range of Tauc's fit, or to 0.2 eV above the cut if that is higher, ε₂ is capped by a curve of Tauc's form, (1 − cut/E)², which is scaled to meet the spectrum there, so that ε₂ falls to zero with no step. That shape is a choice. The cut, and the share of ε₂ that the cap keeps, are the whole glass's. A nearly gapless cell's index can be a fifth from the others'. In plain r²SCAN this cell's gap is 1.18 eV at Γ, but 1.04 eV on the spectrum's mesh, so a gap at Γ overstates its band gap.", "check_against_measurements": "None of these values has been checked against measurements.", "atoms_in_the_cell": {"In": 7, "Sb": 27, "Se": 66}, "density_g_per_cm3": 4.996, "youngs_modulus_gpa": null, "mean_coordination": 2.7, "mean_bond_length_angstrom": 2.615, "formation_energy_ev_per_atom": -0.21, "static_dielectric_constant": 22.904, "refractive_index": 3.017, "tauc_gap_ev": 1.561, "bulk_modulus_gpa": null, "shear_modulus_gpa": null, "electronic_dielectric_constant": 9.192, "hse06_gap_between_levels_at_gamma_ev": 1.526, "failures": [], "structure_relaxed_by_dft": {"cubic_cell_side_angstrom": 14.568, "positions_angstrom": {"In": [[2.376, 4.868, 0.911], [11.916, 0.454, 6.528], [7.005, 6.794, 13.405], [14.324, 2.046, 13.625], [2.98, 11.413, 2.935], [6.416, 3.011, 13.532], [13.321, 4.449, 1.755]], "Sb": [[9.113, 0.156, 2.901], [13.898, 11.614, 6.574], [10.713, 8.738, 7.644], [12.5, 14.135, 11.431], [1.541, 0.942, 7.162], [5.881, 4.098, 2.766], [6.801, 14.524, 10.286], [11.56, 6.454, 11.244], [5.489, 9.791, 11.196], [0.91, 9.313, 8.997], [6.658, 10.872, 3.126], [9.337, 3.401, 5.726], [12.624, 7.17, 4.472], [7.947, 14.206, 13.89], [3.645, 12.57, 9.24], [3.109, 5.371, 9.731], [13.512, 10.601, 12.084], [3.282, 5.045, 5.705], [7.851, 4.952, 9.774], [4.131, 8.521, 0.898], [9.957, 8.43, 0.181], [3.199, 0.195, 14.482], [14.475, 9.887, 1.852], [0.992, 1.878, 3.472], [11.882, 2.913, 9.643], [3.254, 1.153, 10.724], [5.474, 11.838, 6.087]], "Se": [[10.241, 7.408, 5.471], [11.356, 5.591, 2.87], [6.099, 11.825, 8.8], [6.029, 4.962, 11.569], [9.828, 11.507, 11.435], [1.139, 6.318, 8.146], [1.064, 14.499, 12.976], [3.093, 1.481, 5.204], [0.167, 11.927, 9.088], [10.278, 11.572, 5.449], [11.385, 12.412, 7.35], [9.51, 1.284, 7.173], [14.021, 12.544, 1.473], [14.385, 14.173, 5.698], [5.107, 12.989, 3.405], [7.646, 7.493, 9.114], [1.824, 7.427, 0.81], [3.155, 10.853, 0.375], [13.314, 1.904, 1.413], [4.972, 6.143, 4.046], [6.814, 10.852, 0.514], [4.599, 7.923, 12.833], [11.948, 1.9, 12.387], [5.355, 8.087, 9.221], [1.051, 10.173, 4.17], [0.314, 3.13, 6.331], [5.023, 4.989, 0.421], [10.127, 13.656, 10.485], [2.229, 7.351, 6.32], [10.174, 0.219, 0.529], [13.463, 4.79, 10.42], [9.693, 4.564, 11.772], [11.502, 10.225, 10.435], [1.404, 13.603, 2.258], [9.19, 10.893, 0.67], [4.66, 9.407, 3.79], [13.613, 5.685, 14.047], [2.99, 10.527, 10.795], [1.809, 3.103, 9.694], [0.899, 4.413, 13.264], [5.325, 1.849, 9.321], [10.628, 6.367, 8.796], [6.711, 3.082, 5.754], [14.472, 8.335, 11.177], [2.921, 2.177, 1.656], [13.334, 0.743, 9.247], [5.12, 13.483, 11.914], [11.596, 14.522, 3.811], [8.121, 1.564, 12.086], [13.28, 8.792, 7.237], [8.792, 4.752, 14.165], [0.994, 4.652, 3.195], [7.422, 7.592, 1.493], [6.464, 1.083, 0.88], [8.871, 8.341, 12.385], [12.327, 9.864, 14.191], [11.914, 12.125, 3.749], [12.577, 3.11, 6.803], [6.433, 0.978, 4.748], [4.8, 4.958, 7.851], [3.772, 2.407, 12.947], [12.157, 9.272, 3.001], [8.142, 5.42, 2.213], [9.714, 2.674, 3.25], [6.507, 14.126, 6.682], [2.962, 11.845, 6.763]]}}, "notes_on_the_results": {"why_null": "Values of youngs_modulus_gpa, bulk_modulus_gpa and shear_modulus_gpa that aren't known to be sound are left out."}, "run_times": ["melt and quench on a learned NEP in LAMMPS, and an anneal on PET-MAD-S 1.6, of which only 4 hot melts are used here, 6 runs (100 atoms): 1,409 to 2,095 s each on 4 vCPUs (AMD EPYC).", "r²SCAN+rVV10 dynamics in the DFT code, for one of a quench's four stages, 16 runs (100 atoms): 181 to 277 s each on one H100.", "r²SCAN+rVV10 relaxation, 4 runs (100 atoms): 90 to 213 s each on 8 vCPUs (AMD EPYC).", "r²SCAN optical spectrum and HSE06 levels in the DFT code, 4 runs (100 atoms): 139 to 321 s each on 16 vCPUs (AMD EPYC, Intel Xeon).", "r²SCAN+rVV10 elastic constants in the DFT code, with the ions' moves proposed by the learned potential PET-MAD-S 1.6, 4 runs (100 atoms): 178 to 427 s each on 16 vCPUs (AMD EPYC, Intel Xeon).", "r²SCAN response to a field in the DFT code, 4 runs (100 atoms): 21 to 25 s each on one H100.", "r²SCAN+rVV10 force constants in the DFT code, along moves proposed by the learned potential PET-MAD-S 1.6, 4 runs (100 atoms): 150 to 285 s each on 16 vCPUs (AMD EPYC, Intel Xeon)."]}